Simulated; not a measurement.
{"formula": "LaRh4B4", "space_group": "P4_2/n", "property": "relaxed structure and formation energy", "method": {"name": "r²SCAN", "program": "dft", "known_error": "On alloys and other crystals with few anions or none in our tests, it missed measured formation enthalpies by 0.05 eV per atom and volumes by 1.5% on average. Its competing phases and elements may have used any of our builds. Put on one zero, their energies agreed within 0.13 meV per atom in nine of ten, but about one magnetic run in fifty ended in another state."}, "notes": ["A learned potential took the relaxation's first steps, and DFT finished it. No distortion of lower symmetry was looked for, except any that an order of spins or orbitals brings, so the crystal may be unstable against one.", "The hull is built from a list of measured and predicted phases of these elements, in the same method. Most of those were relaxed by a learned potential and then loosely by DFT, which in a few left the potential's cell as it was.", "In our tests the cohesive energies of 22 transition metals missed by 0.4 eV per atom on average, and a compound carries its elements' errors in proportion.", "The states at the Fermi level are averaged over about 0.1 eV.", "The formation energy is relative to double hcp La, fcc Rh and α-rhombohedral B."], "structure": {"origin_choice": 2, "cell": {"a": 7.599, "c": 3.989}, "sites": [["La", "2a", 0.25, 0.25, 0.25], ["Rh", "8g", 0.0946, 0.6389, 0.1427], ["B", "8g", 0.0373, 0.9111, 0.144]], "relaxed_in": "r²SCAN", "before_relaxation": {"source": "a calculated one from the Alexandria database", "space_group": "P4_2/n", "origin_choice": 2, "cell": {"a": 7.628, "c": 4.021}, "sites": [["La", "2a", 0.25, 0.25, 0.25], ["Rh", "8g", 0.0947, 0.6385, 0.1419], ["B", "8g", 0.0376, 0.9117, 0.1425]]}}, "values": {"formation_energy_eV_per_atom": -0.653, "energy_above_hull_meV_per_atom": 19, "cohesive_energy_eV_per_atom": 6.26, "band_gap_eV": 0.0, "states_at_fermi_level_per_eV_per_atom": 0.28, "unenhanced_sommerfeld_coefficient_mJ_per_K2_per_mol_of_atoms": 0.66, "density_g_per_cm3": 8.56, "volume_Å3_per_atom": 12.8, "magnetic_order": "none", "dimensions_of_bonding": 3, "is_polar": false, "nearest_neighbours_Å": {"B–B": 1.86, "Rh–B": 2.11, "La–B": 2.96}, "neighbours": {"La": "12 B (4 at 2.96, 4 at 3.07 and 4 at 3.48 Å), 8 Rh (4 at 3.17 and 4 at 3.21 Å) and 2 La at 3.99 Å [4 more Rh at 3.67 Å]", "Rh": "4 B (2 at 2.11, 1 at 2.13 and 1 at 2.14 Å), 6 Rh (1 at 2.80, 4 at 2.86 and 1 at 2.90 Å) and 2 La at 3.17 and 3.21 Å [1 more B at 2.82 Å]", "B": "1 B at 1.86 Å, 4 Rh (2 at 2.11, 1 at 2.13 and 1 at 2.14 Å) and 3 La (1 at 2.96, 1 at 3.07 and 1 at 3.48 Å)"}, "lowest_mixture_of_other_formulas": [{"formula": "La2Rh9B6", "space_group": "P6/mmm", "share_of_atoms": 0.756, "formation_energy_eV_per_atom": -0.709, "structure_is_from": "the Materials Project"}, {"formula": "LaB6", "space_group": "Pm-3m", "share_of_atoms": 0.156, "formation_energy_eV_per_atom": -0.628, "structure_is_from": "the Materials Project"}, {"formula": "RhB", "space_group": "P6_3/mmc", "share_of_atoms": 0.089, "formation_energy_eV_per_atom": -0.435, "structure_is_from": "the Materials Project"}], "energy_above_that_mixture_meV_per_atom": 19}, "notes_on_the_results": {"notes": ["Learned potentials relaxed some other structures of this formula and put them higher, and DFT didn't calculate them. The nearest are in space groups I4_1/acd and P4_2/nmc, and are estimated to lie about 65 and 70 meV per atom higher.", "The relaxed crystal is itself among the listed phases, one built by analogy with a form of LaIr₄B₄.", "No lower state came from starting with parallel spins.", "Its electrons could fill whole bands, but these overlap the next by at least 1.11 eV."]}, "run_times": {"relaxation_and_ground_state": ["The learned potential PET-MAD, first guess at the structure, which DFT may not use (18 atoms): 11 s on 4 vCPUs (AMD EPYC).", "r²SCAN single point, 2 runs (18 atoms): 9 s (160 k-points, light settings) and 15 s (54 k-points, spin-polarised) on 4 vCPUs (AMD EPYC).", "r²SCAN single point, 3 runs (18 atoms): from 8 s to 8 s (both of those: 160 k-points, spin-polarised, light settings) on 16 vCPUs (AMD EPYC), summing to 24 s.", "r²SCAN relaxation (18 atoms, 160 k-points, 7 steps): 13 s on 16 vCPUs (AMD EPYC).", "r²SCAN single point with band energies (18 atoms, 192 k-points, bands at 152 k-points): 15 s on 16 vCPUs (AMD EPYC).", "Together these used 16 vCPU-minutes."]}}